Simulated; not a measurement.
{"material": "amorphous La₅₅Al₂₅Nb₂₀ oxide", "family": "optical oxide films and glasses", "design": {"base": "La", "second": "Nb", "second_percent": 20, "third": "Al", "third_percent": 25, "fourth": null, "fourth_percent": 0}, "nominal_atomic_percent": {"Al": 9.26, "La": 20.37, "Nb": 7.41, "O": 62.96}, "method": "The learned potential PET-MAD-S 1.6 cooled 6 melts of about 99 atoms (starting temperature 3600 to 4000 K) at 80 to 88 K/ps, with its pressure corrected to DFT's, to 45% of their starting temperature, and then to 300 K in a few ps. r²SCAN+rVV10 then relaxed each glass's atoms and volume at 0 K. Springs kept the hot anions from pairing. So fast a quench leaves more disorder than a real glass has, and the composition may really crystallise or unmix. VASP then calculated the cells in r²SCAN+rVV10 at one k-point, without spin. A cell counts as relaxed if no force is over 0.15 eV/Å. A learned potential proposes how the ions follow a strain or a field, and directions in which it slides are pinned. That can leave one cell's modulus a fifth too high. The moduli are Voigt's averages, an upper bound. Neighbours are counted within 1.32 times the cation's usual distance to its three nearest anions, and their means are over the cations. The mean bond length averages each kind of bond's median. The formation energy is from the elements' crystals and molecules, whose runs had their own cutoff and k-meshes, with no correction. The electrons' responses are plain r²SCAN's. The spectrum is of independent electrons on a finer mesh, with the empty bands raised by HSE06's shift. Tauc's line is fitted where α is 30,000 to 200,000 per cm, and no gap is given where it ends well below the cells' lowest transitions. The index is at 633 nm, from ε∞ in a finite field, with that spectrum's dispersion.", "check_against_measurements": {"summary": "Against measurements on dense films and bulk glasses of oxides and oxynitrides, this method's mean error, and its root-mean-square error in a change, were: density 1% low and 5% (45 cases); Young's modulus 18% low and 21% (29 cases); index 1% high and 3% (34 cases); dielectric constant κ 3% low and 37% (76 cases); Tauc gap 13% low and 23% (31 cases, and 1 with no value). Over amorphous materials of all sorts, they were 1% high and 2% for 50 bond lengths, and 1% high and 13% for 53 coordination numbers. No formation energy or thermal conductivity was compared.", "properties": {"density": {"bar": "met", "least_change_taken_as_resolved": "12%"}, "Young's modulus": {"bar": "missed, with an error in a change of 21% (23% among films), against a bar of 11% and 64% for predicting no change", "least_change_taken_as_resolved": "26%"}, "refractive index": {"bar": "missed, with an error in a change of 4.1% among films, against a bar of 3.5% and 19% for predicting no change", "least_change_taken_as_resolved": "7%"}, "dielectric constant κ": {"bar": "missed, with an error in a change of 37% (45% among films), against a bar of 15% and 90% for predicting no change", "least_change_taken_as_resolved": "57%"}, "Tauc gap": {"bar": "missed, with an error in a change of 23%, against a bar of 9% and 39% for predicting no change", "least_change_taken_as_resolved": "26%"}, "mean bond length": {"bar": "missed, with an error in a change of 2.7% among films, against a bar of 2% and 22% for predicting no change", "least_change_taken_as_resolved": "4%"}, "mean coordination number": {"bar": "missed, with an error in a change of 13% (15% among films), against a bar of 10% and 69% for predicting no change", "least_change_taken_as_resolved": "17%"}}}, "known_limit": "In the comparison with measurements, five of nine films with much La or Zr had a calculated κ of 1.6 to 1.8 times the measured one, though two of LaLuO₃ had a third too little. So a rise in κ that comes from adding either may not be real.", "density_g_per_cm3": {"mean": 5.386, "standard_error": 0.022, "cells": 6}, "youngs_modulus_gpa": {"mean": 88.668, "standard_error": 2.3, "cells": 6}, "refractive_index": {"mean": 2.003, "standard_error": 0.005, "cells": 4}, "static_dielectric_constant": {"mean": 19.971, "standard_error": 0.543, "cells": 4}, "tauc_gap_ev": {"mean": 4.797, "standard_error": 0.034, "cells": 4}, "mean_coordination": {"mean": 6.164, "standard_error": 0.024, "cells": 6}, "mean_bond_length_angstrom": {"mean": 2.282, "standard_error": 0.003, "cells": 6}, "formation_energy_ev_per_atom": {"mean": -3.472, "standard_error": 0.005, "cells": 6}, "reuss_lower_bound_on_youngs_modulus_gpa": 82.961, "neighbours": {"Al": {"O": {"number": 4.109, "median_distance_angstrom": 1.764}}, "La": {"O": {"number": 7.339, "median_distance_angstrom": 2.505}}, "Nb": {"O": {"number": 5.5, "median_distance_angstrom": 1.949}}, "O": {"Al": {"number": 0.604, "median_distance_angstrom": 1.764}, "La": {"number": 2.374, "median_distance_angstrom": 2.505}, "Nb": {"number": 0.647, "median_distance_angstrom": 1.949}}}, "spectrum": {"note": "Near and below the gap it includes the defect states that so fast a quench leaves.", "photon_energy_ev": [3.8, 4.3, 4.8, 5.3, 5.8, 6.3, 6.8, 7.3, 7.8], "epsilon_2": [0.0, 0.001, 0.045, 0.362, 1.228, 2.369, 3.332, 4.015, 4.131]}, "notes_on_the_results": {"remarks": ["HSE06's highest filled and lowest empty levels at Γ, which may be a defect's, lie 4.39, 4.11, 4.45, 4.53 eV apart in the cells. It puts the six levels on each side of the gap 1.10 eV further apart, on average, than r²SCAN does.", "Tauc's line is fitted to the cells' mean r²SCAN spectrum of independent electrons, raised by that much, where α is 30,000 to 200,000 cm⁻¹. α first reaches 10,000 cm⁻¹ at 5.00 eV and 100,000 cm⁻¹ at 5.65 eV.", "The cells' own indices are 2.002, 2.016, 1.992, 2.001, and those cells' mean density is 5.373 g/cm³."]}, "run_times": ["melt and quench on the learned potential PET-MAD-S 1.6 (with VASP's single points, to correct its pressure), 6 runs (97 to 103 atoms): 8,057 to 10,759 s each on 4 vCPUs (AMD EPYC).", "r²SCAN+rVV10 relaxation in VASP, 6 runs (97 to 103 atoms): 531 to 1,052 s each on 16 vCPUs (AMD EPYC).", "r²SCAN response to a field in VASP, 4 runs (97 to 103 atoms): 2,350 to 5,128 s each on 16 vCPUs (AMD EPYC, Intel Xeon).", "r²SCAN+rVV10 force constants in VASP, 4 runs (97 to 103 atoms): 511 to 2,888 s each on 16 vCPUs (AMD EPYC, Intel Xeon).", "r²SCAN+rVV10 elastic constants in VASP, 6 runs (97 to 103 atoms): 1,731 to 3,404 s each on 16 vCPUs (AMD EPYC, Intel Xeon).", "HSE06 levels in VASP, 4 runs (97 to 103 atoms): 301 to 640 s each on 16 vCPUs (AMD EPYC, Intel Xeon).", "r²SCAN optical spectrum in VASP, 4 runs (97 to 103 atoms): 939 to 1,480 s each on 16 vCPUs (AMD EPYC, Intel Xeon)."]}